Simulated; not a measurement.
{"formula": "KZnNpS3", "space_group": "Cmcm", "property": "magnetic ground state among collinear orders", "method": {"name": "r²SCAN+rVV10", "program": "dft", "known_error": "On compounds of Ce, Yb and the actinides in our tests, it told rightly whether a magnet has a net moment or is an antiferromagnet in 29 of 41, and gave moments to 30 of 43 that have no magnetic order."}, "notes": ["The moments are spins alone, and a site's is that within a sphere whose radius is about 0.4 of its atom's shortest bond.", "The values with spin–orbit coupling rest on a further run, with no atom moved and the spins started along c. All the others leave it out. A small change in an actinide's spin doesn't show that the coupling matters little.", "A partly filled 5f shell has several states in r²SCAN, and a calculation can end in one that is up to 0.1 eV per atom above the lowest, with another gap and another ranking of the magnetic orders.", "The moments on neptunium are the spins alone, without the orbital moment, which opposes the spin and is usually as large or larger. The real moments on neptunium, and their order, may be quite different, or they may vanish.", "r²SCAN puts the filled 5f levels of neptunium too high and the empty ones too low, so the real gap may be much wider than r²SCAN's.", "With spin–orbit coupling a gap in r²SCAN+rVV10 is usually too narrow, so it needn't be nearer the real one than the gap without."], "caution": "Some of these results are doubtful; see the notes after them.", "structure": {"cell": {"a": 4.049, "b": 13.792, "c": 10.805}, "sites": [["K", "4c", 0, 0.2566, 0.25], ["Zn", "4c", 0, 0.5391, 0.25], ["Np", "4a", 0, 0, 0], ["S", "4c", 0, 0.9376, 0.25], ["S", "8f", 0, 0.371, 0.5716]], "relaxed_in": "r²SCAN+rVV10", "starting_structure": "a calculated one from the Alexandria database"}, "values": {"magnetic_order": "ferromagnetic", "kind_of_order_is_decided_in_this_method": false, "net_moment_μB_per_formula_unit": 4.0, "magnetisation_T": 0.31, "site_moments_μB": {"Np": 3.65}, "with_spin_orbit": {"sizes_of_spin_moments_μB": {"Np": 3.51}, "net_spin_moment_μB_per_formula_unit": 3.88}, "without_it_on_the_same_k_points": {"sizes_of_spin_moments_μB": {"Np": 3.66}, "net_spin_moment_μB_per_formula_unit": 4.0}, "list_of_orders": [{"order": "spins opposed in none of the Np–Np pairs at 4.05 Å, none at 5.40 Å and all at 7.19 Å", "energy_meV_per_magnetic_atom": -0.1}, {"order": "parallel spins", "energy_meV_per_magnetic_atom": 0}, {"order": "spins opposed in none of the Np–Np pairs at 4.05 Å, half at 5.40 Å and all at 7.19 Å", "energy_meV_per_magnetic_atom": 1.1}, {"order": "spins opposed in all of the Np–Np pairs at 4.05 Å, none at 5.40 Å and half at 7.19 Å", "energy_meV_per_magnetic_atom": 1.2}, {"order": "spins opposed in none of the Np–Np pairs at 4.05 Å, all at 5.40 Å and all at 7.19 Å", "energy_meV_per_magnetic_atom": 2.0}]}, "ground_state": {"method": "r²SCAN+rVV10", "program": "dft", "energy_above_hull_meV_per_atom": 41}, "notes_on_the_results": {"notes": ["By their coarse meshes of k-points, the list's energies can be several meV off.", "The magnetic order is undecided, since the lowest states are too close to rank with confidence. One of them has opposed spins and no net moment, and the values are for another. The pairs that S bridges at over 140° are Np–S–Np at 5.40 Å (145°).", "This is the lowest state found from nine collinear starts. The list's distances and energies, per Np, are from rougher runs with fewer k-points, on the structure relaxed from parallel spins. With the full k-points, and relaxed only where that promised a gain, the best other state lies within 0.1 meV per Np of it. The gap depends on the order: in r²SCAN+rVV10 and on the same k-points, another state, with opposed spins and no net moment, has a gap that is 0.08 eV wider. In the rougher runs, an opposed order at +2.4 meV per Np has a gap in r²SCAN+rVV10 that is 0.66 eV wider than parallel spins'. The list leaves out further states, from +1.5 up.", "A run with spin–orbit coupling can settle in several states, so it was started both afresh and from the saved density of a run without the coupling. The start from the density gives the values with the coupling, since it ended 173 meV per Np atom below the fresh start, which had no gap, or one under 0.05 eV. These starts can't rule out a still lower state. Each run that read the density was on the DFT code, and its time includes a repeat of the run that saved it."]}}